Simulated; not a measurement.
{"formula": "LaNi4Sn6", "space_group": "Fmm2", "property": "electric field gradients and quadrupole couplings", "method": {"name": "r²SCAN", "program": "our DFT code", "known_error": "In our tests on 74 crystals, 83 quadrupole couplings of various elements lay typically 10% from the measured ones, and within 25% four times in five, though small ones can be far off."}, "notes": ["The gradients are for atoms at rest. Vzz is the tensor's principal value of largest size. A coupling is the size of eQVzz/h, for the isotope's tabulated quadrupole moment Q (Stone, IAEA, INDC(NDS)-0833, 2021). A site's number counts its element's sites in the structure's order.", "Spin–orbit coupling is left out, which can move the gradients at and beside Sn. In our tests it moved some heavy elements' by next to nothing, and Bi's in Bi₂Se₃ by over half."], "caution": "Some of these results are doubtful; see the notes after them.", "values": {"sites": {"La": {"Vzz_1e21_V_per_m2": 8.56, "asymmetry": 0.22, "Vzz_axis": "along c", "isotope": "139La", "quadrupole_coupling_size_MHz": 42.6, "highest_NQR_line_MHz": 9.09}, "Ni1": {"Vzz_1e21_V_per_m2": -2.56, "asymmetry": 0.15, "isotope": "61Ni", "quadrupole_coupling_size_MHz": 10.0, "highest_NQR_line_MHz": 5.03}, "Ni2": {"Vzz_1e21_V_per_m2": -1.8, "asymmetry": 0.09, "isotope": "61Ni", "quadrupole_coupling_size_MHz": 7.06, "highest_NQR_line_MHz": 3.53}, "Sn1": {"Vzz_1e21_V_per_m2": 14.3, "asymmetry": 0.74}, "Sn2": {"Vzz_1e21_V_per_m2": -17.8, "asymmetry": 0.89}, "Sn3": {"Vzz_1e21_V_per_m2": -16.8, "asymmetry": 0.77}}}, "structure": {"cell": {"a": 9.402, "b": 9.983, "c": 9.316}, "sites": [["La", "4a", 0, 0, 0], ["Ni", "8c", 0, 0.1685, 0.4249], ["Ni", "8d", 0.1555, 0, 0.5869], ["Sn", "8b", 0.25, 0.25, 0.0053], ["Sn", "8c", 0, 0.1896, 0.7068], ["Sn", "8d", 0.1821, 0, 0.3048]], "relaxed_in": "r²SCAN", "starting_structure": "a calculated one from the Alexandria database"}, "ground_state": {"method": "r²SCAN", "program": "our DFT code", "energy_above_hull_meV_per_atom": 104, "magnetic_order": "none"}, "notes_on_the_results": {"notes": ["The gradient at Ni1 and Ni2 is less sure than the known error says. In our repeats of gradients over 0.3 × 10²¹ V/m² that passed our other checks, our DFT code's and VASP's sizes differed by over a quarter at 17 of 48 sites of Ni and 12 of 44 of Ir, against 4% of all others.", "At Ni1, Ni2, Sn1, Sn2 and Sn3, a coarser mesh of k-points may change the gradient by up to a quarter, or by 0.04 × 10²¹ V/m² where it is small.", "Where the asymmetry is near 1, Vzz's sign and axis say little."]}, "run_times": {"this_property": ["Our DFT code, r²SCAN single point with electric field gradients (11 atoms, 10×10×10 k-mesh): 29 s on 16 vCPUs (AMD EPYC).", "Our DFT code, r²SCAN single point with electric field gradients (11 atoms, 432 k-points): 96 s on 4 vCPUs (Intel Xeon).", "Together these used 14 vCPU-minutes."]}}